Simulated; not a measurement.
{"fragment": "cyclo[C(CH2CH3)CH2CH2CH2CH]", "formula": "C7H12", "face": "CsCl-type RuSi(110)", "about": "Part of a network of reactions for the thermal atomic layer deposition of RuSi on itself. The slab was cut from the crystal at rev-vdW-DF2's lattice (a = 2.931 Å), and is 6.3 Å thick, with its lowest 50% of atoms held and Ru and Si outermost. In rev-vdW-DF2 it had the lowest surface energy of 8 endings of 5 low-index faces that aren't polar, each in its smallest cell, at chemical potentials midway between those of the film's equilibria with its two neighbouring solids. In rev-vdW-DF2's tests of this slab with Cl, CO and an adatom, a finer k-mesh than the energies' moved an energy of adsorption by up to 0.03 eV (1.5%), a wider cell (where the site was the same) by 0.02 eV (1.1%), and more held layers by 0.04 eV (2.2%), where the percentages are of those energies' mean size. The film is taken to be this form of the crystal, though it may grow in another, or be amorphous.", "method": "Plane-wave PAW DFT. rev-vdW-DF2 made the structures and vibrations, from starts that learned potentials proposed, and r²SCAN+rVV10, optB88-vdW and RPBE are single points on those structures. optB88-vdW is close kin to rev-vdW-DF2, so their agreement shows little, and RPBE has no dispersion, so it binds large fragments too weakly. A star marks what is adsorbed. Each fragment is alone in its cell on a clean face, where a film that grows is crowded and rough. Energies are electronic, with no zero-point energy unless they say so. The slab is Ru32Si32, with its lowest 32 atoms held, in a cell of 0.97 nm² by 25 Å, with a dipole correction. Its k-mesh is 2×2 shifted for structures and 3×3 for energies, which are extrapolated from a Gaussian smearing of 0.2 eV. Each energy had a search for lower electronic states. rev-vdW-DF2's also tested for a magnet, and the other methods have spin only where it found one. Free molecules and solids were relaxed in rev-vdW-DF2 too, in cells and meshes of their own, and each method has one cutoff for them and the slab. Atoms count as bonded within 1.22 times the sum of their covalent radii plus 0.1 Å, and hollows of different stacking aren't told apart. Wavenumbers are with the slab held still, so by the reduced mass the stretch of a bond to one of its atoms is too low, by up to about half where that atom is much the lighter.", "search": "The learned potential PET-MAD relaxed 112 starts, which were made by docking it at random sites. It then tried 96 changes to the lowest. Another learned potential relaxed 144 more starts. DFT relaxed 5 of the proposed structures.", "known_errors": ["Against 9 binding energies of H, O and small molecules on Ru, Rh and Ir, derived from measurements, the mean absolute error was 0.33 eV (29% of the mean size) in rev-vdW-DF2, 0.49 (43%) in r²SCAN+rVV10, 0.33 (29%) in optB88-vdW and 0.29 (25%) in RPBE. In rev-vdW-DF2, all of them were too strong. RPBE's error is mostly that of NH₃ and two alkanes, which it binds too weakly or not at all. In rev-vdW-DF2, 7 differences between them of over 0.2 eV (0.61 on average) were 25% off, and 100% had the right sign. So rev-vdW-DF2 missed our pass mark (0.2 eV and 25%, with differences under 50% off and 85% right in sign). Trends between faces are barely tested. No measured case had a halogen, a precursor or a large ligand, or was on Mo or a compound.", "A random 75 early fragments were searched again, about three times as hard and from another seed. In rev-vdW-DF2 that found a state over 0.1 eV lower (3% of a mean formation energy) in 6 of them, by at most 0.8 eV. The larger ones among them had had about 50 to 65 starts on PET-MAD, where later ones have 112."], "adsorption_energy_eV": {"reaction": "cyclo[C(CH2CH3)CH2CH2CH2CH](g) → cyclo[C(CH2CH3)CH2CH2CH2CH]*", "rev-vdW-DF2": -0.93, "r²SCAN+rVV10": -1.03, "optB88-vdW": -0.91, "RPBE": 0.56, "range": "1.59 eV, 185% of their mean size (0.12 eV without RPBE)", "signs": "differ, but only by RPBE's"}, "formation_energy_eV": {"reaction": "7 CH4(g) → cyclo[C(CH2CH3)CH2CH2CH2CH]* + 8 H2(g)", "rev-vdW-DF2": 4.95, "r²SCAN+rVV10": 5.62, "optB88-vdW": 4.96, "RPBE": 7.36, "range": "2.41 eV, 42% of their mean size (0.67 eV without RPBE)", "signs": "agree"}, "desorption": {"about": "Whole, by detailed balance with an ideal gas, assuming that every collision sticks with no barrier, on 15 sites a nm². It may react sooner. The adsorbate's atoms vibrate harmonically on a rigid slab, with imaginary modes and those under 50 cm⁻¹ raised to that, which understates the entropy of what is loosely bound.", "°C": [200, 300, 400], "rev-vdW-DF2_zero_point_change_on_adsorbing_eV": -0.0, "free_energy_of_adsorption_at_10_Pa_eV": {"rev-vdW-DF2": [0.45, 0.74, 1.02], "r²SCAN+rVV10": [0.35, 0.63, 0.91], "optB88-vdW": [0.46, 0.75, 1.03]}, "log10_rate_constant_per_s": {"rev-vdW-DF2": [8.7, 10.3, 11.4], "r²SCAN+rVV10": [7.6, 9.4, 10.7], "optB88-vdW": [8.9, 10.4, 11.5], "range": [1.3, 1.0, 0.8]}, "unbound_at_this_structure_or_too_weakly_bound_for_a_rate_in": ["RPBE"]}, "in_rev-vdW-DF2": {"bonded": "C to 1 Ru (×2)", "bonds_to_the_slab_Å": {"C8–Ru(s)": [2.38], "C9–Ru(s)": [2.36]}, "own_bonds_Å": {"C1–C5": 1.53, "C5–C8": 1.52, "C8–C9": 1.41, "C9–C11": 1.52, "C11–C14": 1.53, "C8–C17": 1.53, "C14–C17": 1.53}, "bader_charge_e": -0.1, "bader_charges_e": {"C1": 0.03, "C5": 0.05, "C8": -0.1, "C9": -0.13, "C11": 0.04, "C14": 0.03, "C17": 0.03}, "work_function_eV": {"clean": 5.14, "with_it": 4.12}, "d_band_centre_of_the_bonded_atoms_when_clean_eV": -1.33, "largest_move_of_a_slab_atom_Å": 0.25, "wavenumbers_cm-1": "38 64 76 127 139 149 191 213 247 311 339 378 530 558 607 765 791 837 845 882 906 938 953 990 1010 1031 1047 1086 1105 1172 1189 1201 1243 1248 1265 1283 1301 1353 1386 1391 1408 1418 1438 1443 1448 2694 2777 2888 2908 2931 2938 2943 2961 2996 3008 3011 3037", "poses_and_their_eV_above_it_on_the_structures_mesh": [["C to 1 Ru (×2)", 0.0], ["C to 1 Ru (×2)", 0.03], ["C to 1 Ru (×2)", 0.1]], "structure_Å": "C1 0.00 0.00 4.29; H2 0.84 0.17 4.98; H3 -0.78 0.75 4.50; H4 -0.42 -0.99 4.51; C5 0.44 0.06 2.82; H6 -0.43 -0.22 2.19; H7 1.21 -0.71 2.63; C8 0.95 1.43 2.42; C9 0.05 2.52 2.29; H10 -1.03 2.35 2.36; C11 0.62 3.74 3.00; H12 0.34 4.72 2.58; H13 0.22 3.71 4.03; C14 2.13 3.48 3.01; H15 2.66 3.99 3.83; H16 2.58 3.86 2.06; C17 2.23 1.95 3.07; H18 3.16 1.54 2.64; H19 2.22 1.63 4.13; Ru(s) 0.72 1.93 0.10"}, "run_times": ["a search for a fragment's poses with the learned potential PET-MAD (83 atoms): 460 s on 16 vCPUs (AMD EPYC).", "relaxations with a learned potential, and not DFT (83 atoms): 21 s on one shared H100.", "rev-vdW-DF2 relaxation of a slab, 6 runs (64 to 83 atoms): 22 to 1,010 s each on 16 vCPUs (AMD EPYC, Intel Xeon).", "rev-vdW-DF2 single point on a slab, with a search for lower electronic states, 3 runs (64 to 83 atoms): 13 to 170 s each on 16 vCPUs (AMD EPYC).", "r²SCAN+rVV10 single point on a slab, with a search for lower electronic states, 2 runs (64 to 83 atoms): 79 to 344 s each on 16 vCPUs (AMD EPYC, Intel Xeon).", "optB88-vdW single point on a slab, with a search for lower electronic states, 2 runs (64 to 83 atoms): 22 to 70 s each on 16 vCPUs (AMD EPYC, Intel Xeon).", "RPBE single point on a slab, with a search for lower electronic states, 2 runs (64 to 83 atoms): 19 to 27 s each on 16 vCPUs (AMD EPYC).", "rev-vdW-DF2 force constants of an adsorbate by finite differences in the DFT code, 4 runs (83 atoms): 236 to 1,320 s each on 16 vCPUs (AMD EPYC, Intel Xeon)."]}